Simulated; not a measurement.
{"formula": "Cr2MoO8", "space_group": "Cm", "property": "band gap and magnetic moments under pressure", "method": {"name": "r²SCAN+U+rVV10 (U = 1 eV on Cr and 2.7 eV on Mo), from cells of slightly less and more volume with the shape and atoms relaxed, at 0 K", "program": "dft", "known_error": "In our tests of r²SCAN on nine mostly stiff crystals without moments, the gap's dE/d ln V was on average 1.0 eV from the measured one and its dE/dP 7 meV per GPa, though a soft crystal's error per GPa can be many times that, and those tests say nothing of a magnet's slopes."}, "notes": ["Its molecules, chains or layers are only weakly bound to one another, so the modulus, and any slope per GPa, is rough.", "The remaining notes are on the crystal's structure and ground state.", "In our tests on oxides, the gap in r²SCAN with a U missed measured ones by 0.5 eV on average, and was about as often too wide as too narrow.", "r²SCAN+U+rVV10 can choose the wrong magnetic order, or give one to a crystal that really has none."], "values": {"gap_slope_with_pressure_meV_per_GPa": -49.3, "gap_slope_with_log_volume_eV": 1.89, "least_direct_gap_slope_with_log_volume_eV": 1.6, "log_moment_slope_with_log_volume": 0.07, "hydrostatic_bulk_modulus_GPa": 38.3}, "structure": {"cell": {"a": 18.214, "b": 3.637, "c": 4.377, "beta": 91.38}, "sites": [["Cr", "2a", 0, 0, 0], ["Cr", "2a", 0.3846, 0, 0.753], ["Mo", "2a", 0.1914, 0, 0.7926], ["O", "2a", 0.0028, 0, 0.3536], ["O", "2a", 0.0897, 0, 0.8667], ["O", "2a", 0.1907, 0, 0.407], ["O", "2a", 0.294, 0, 0.8784], ["O", "2a", 0.3827, 0, 0.3996], ["O", "2a", 0.4835, 0, 0.8944], ["O", "2a", 0.6919, 0, 0.9004], ["O", "2a", 0.901, 0, 0.8605]], "relaxed_in": "r²SCAN+U+rVV10 (U = 1 eV on Cr and 2.7 eV on Mo)", "starting_structure": "a calculated one from the Alexandria database"}, "ground_state": {"method": "r²SCAN+U+rVV10", "program": "dft", "energy_above_hull_meV_per_atom": 97, "band_gap_eV": 1.36, "magnetic_order": "antiferromagnetic"}, "notes_on_the_results": {"notes": ["With 2% less and more volume (steps of 0.02 in ln V), and the shape and atoms relaxed, in the same magnetic order, the pressure changes by +0.87 and −0.67 GPa, which is a bulk modulus of 38.3 GPa. Each 1% of volume changes a by −0.07%, b by 0.05% and c by 1.03%, and the angles too.", "The r²SCAN+U+rVV10 gap changes by −41 meV when squeezed and by +34 meV when stretched, so dE/d ln V is 1.89 eV and dE/dP is −49.3 meV per GPa.", "The least direct gap changes by −35 meV when squeezed and by +29 meV when stretched, so its dE/d ln V is 1.60 eV and its dE/dP is −41.7 meV per GPa.", "The integral of the spin density's size, which is 0.26 μB per atom, changes by −0.14% when squeezed and by +0.15% when stretched, so d ln m/d ln V is 0.07."]}, "run_times": {"this_property": ["r²SCAN+U+rVV10 relaxation in a fixed cell, 7 runs (22 atoms, 120 k-points, spin-polarised): from 28 s (1 step) to 84 s (6 steps) on 16 vCPUs (AMD EPYC), summing to 7.5 min.", "r²SCAN+U+rVV10 single point with band energies, 3 runs (22 atoms, 120 k-points, spin-polarised): from 41 s (bands at 50 k-points) to 45 s (bands at 46 k-points) on 16 vCPUs (AMD EPYC), summing to 2.1 min.", "Together these used 2.6 vCPU-hours."]}}